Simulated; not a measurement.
{"formula": "BaCu4SnP2", "space_group": "P4/mmm", "property": "relaxed structure and formation energy", "method": {"name": "r²SCAN", "program": "dft", "known_error": "On compounds other than oxides and halides in our tests, it missed measured formation enthalpies by 0.06 eV per atom and volumes by 1.6% on average. Its competing phases and elements may have used any of our builds. Put on one zero, their energies agreed within 0.13 meV per atom in nine of ten, but about one magnetic run in fifty ended in another state."}, "notes": ["A learned potential took the relaxation's first steps, and DFT finished it. No distortion of lower symmetry was looked for, except any that an order of spins or orbitals brings, so the crystal may be unstable against one.", "The values with spin–orbit coupling rest on a further run, with no atom moved. All the others leave it out.", "The hull is built from a list of measured and predicted phases of these elements, in the same method. Most of those were relaxed by a learned potential and then loosely by DFT, which in a few left the potential's cell as it was.", "In our tests the cohesive energies of 22 transition metals missed by 0.4 eV per atom on average, and a compound carries its elements' errors in proportion.", "The states at the Fermi level are averaged over about 0.1 eV.", "The formation energy is relative to bcc Ba, fcc Cu, grey Sn and black P (measured enthalpies usually start from red P or else from white P, which lies higher).", "Our list of phases has no other structure of this formula, so none was compared.", "r²SCAN puts grey tin, the reference for Sn, about 0.1 eV per atom too far below white tin, the metal (against the real difference in Mehl et al., arXiv:2010.07168). So a metal's formation energy can be about 0.1 eV too high for each Sn atom, as our fit to measured intermetallics also finds, with a wide scatter. That changes its energy above the hull only where elemental Sn is a competing phase."], "values": {"formation_energy_eV_per_atom": -0.381, "energy_above_hull_meV_per_atom": 48, "cohesive_energy_eV_per_atom": 3.84, "band_gap_eV": 0.0, "states_at_fermi_level_per_eV_per_atom": 0.36, "unenhanced_sommerfeld_coefficient_mJ_per_K2_per_mol_of_atoms": 0.84, "density_g_per_cm3": 6.26, "volume_Å3_per_atom": 18.97, "magnetic_order": "none", "formation_energy_with_spin_orbit_eV_per_atom": -0.381, "band_gap_with_spin_orbit_eV": 0.0, "states_at_fermi_level_with_spin_orbit_per_eV_per_atom": 0.36, "dimensions_of_bonding": 3, "is_polar": false, "nearest_neighbours_Å": {"Cu–P": 2.27, "Cu–Sn": 2.67, "Ba–P": 3.41}, "neighbours": {"Ba": "8 P at 3.41 Å [BaP₈ cube]", "Cu": "2 P at 2.27 Å (125° apart), 2 Sn at 2.67 Å and 4 Cu at 2.85 Å", "Sn": "8 Cu at 2.67 Å [distorted cube]", "P": "4 Cu at 2.27 Å and 4 Ba at 3.41 Å [PCu₄Ba₄ square antiprism]"}, "shortest_distances_of_other_pairs_Å": {"Ba–Cu": 3.55}, "lowest_mixture_of_other_formulas": [{"formula": "BaCu4P2", "space_group": "Cmmm", "share_of_atoms": 0.875, "formation_energy_eV_per_atom": -0.491, "structure_is_from": "OQMD"}, {"formula": "Sn", "share_of_atoms": 0.125}], "energy_above_that_mixture_meV_per_atom": 48}, "structure": {"cell": {"a": 4.027, "c": 9.356}, "sites": [["Ba", "1a", 0, 0, 0], ["Cu", "4i", 0, 0.5, 0.3124], ["Sn", "1b", 0, 0, 0.5], ["P", "2h", 0.5, 0.5, 0.2008]], "relaxed_in": "r²SCAN", "before_relaxation": {"source": "a calculated one from the Alexandria database", "space_group": "P4/mmm", "cell": {"a": 4.049, "c": 9.454}, "sites": [["Ba", "1a", 0, 0, 0], ["Cu", "4i", 0, 0.5, 0.3087], ["Sn", "1b", 0, 0, 0.5], ["P", "2h", 0.5, 0.5, 0.1956]]}}, "notes_on_the_results": {"notes": ["Through its 8 P, Ba shares faces with 4 Ba, and edges with 4 Ba. That count leaves out Cu and Sn.", "No lower state came from starting with parallel spins."]}, "run_times": {"relaxation_and_ground_state": ["The learned potential PET-MAD, first guess at the structure, which DFT may not use (8 atoms): 10 s on 4 vCPUs (AMD EPYC).", "r²SCAN single point, 5 runs (8 atoms): from 8 s (216 k-points, light settings) to 17 s (576 k-points) on 4 vCPUs (AMD EPYC), summing to 58 s.", "r²SCAN relaxation (8 atoms, 256 k-points, 5 steps): 20 s on 4 vCPUs (AMD EPYC).", "r²SCAN relaxation (8 atoms, 576 k-points, 4 steps): 9 s on 16 vCPUs (AMD EPYC).", "r²SCAN single point with band energies (8 atoms, 294 k-points, bands at 148 k-points): 17 s on 4 vCPUs (AMD EPYC).", "r²SCAN single point with density of states (8 atoms, 147 k-points, 1,176-point k-mesh for the density of states): 15 s on 4 vCPUs (AMD EPYC).", "r²SCAN+SOC single point with density of states (8 atoms, 147 k-points, 1,176-point k-mesh for the density of states): 20 s on 16 vCPUs (AMD EPYC).", "Together these used 16 vCPU-minutes."]}}